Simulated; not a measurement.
{"formula": "Cu3Al", "space_group": "I4/mmm", "property": "surface energy and work function", "of": {"face": "(0 0 1)", "terminations": ["CuAl, with 2 Cu at 1.84 Å beneath it as cut", "2 Cu, with CuAl at 1.84 Å beneath it as cut"]}, "method": {"name": "r²SCAN on a slab", "program": "dft", "known_error": "In our r²SCAN tests, work functions were 0.2 eV too low on average and up to 0.7 (37 faces of 16 crystals), and five elements' mean surface energies within 21% of measurement; compounds' are untested."}, "notes": ["The surface stress is rough: in our test on one face of a metal, it went from 0.8 to 1.9 N/m with the mesh and the thickness.", "The cut breaks 30.5 Cu–Al (2.58 Å) and 30.5 Cu–Cu (2.58 Å) bonds per nm², for the two new faces together.", "The slab's two sides differ, so its energy and stress are their means, and any pair of numbers is in the order of the terminations.", "The slab is bare and stoichiometric. A learned potential (PET-OMat) chose its cut and starting positions, from which r²SCAN relaxed it, with its middle held. A reconstruction may have been missed, and no other thickness was tried."], "structure": {"cell": {"a": 3.622, "c": 7.348}, "sites": [["Cu", "2a", 0, 0, 0], ["Cu", "4d", 0, 0.5, 0.25], ["Al", "2b", 0, 0, 0.5]], "relaxed_in": "r²SCAN", "starting_structure": "a calculated one from the Alexandria database", "slab": {"atoms": 16, "thickness_A": 14.7, "surface_cell": {"a": 3.62, "b": 3.62, "gamma": 90.0}}}, "values": {"mean_surface_energy_J_per_m2": 1.78, "work_function_eV": [4.47, 4.34], "mean_tensile_surface_stress_averaged_over_directions_N_per_m": 1.0, "outer_atoms_move_out_from_slab_middle_A": [{"Cu": -0.03, "Al": -0.01}, {"Cu": -0.11}]}, "ground_state": {"method": "r²SCAN", "program": "dft", "energy_above_hull_meV_per_atom": 2, "magnetic_order": "none"}, "run_times": {"this_property": ["The learned potential PET-OMat, first guess at the structure, which DFT may not use (4 atoms): 9 s on 4 vCPUs (AMD EPYC).", "The learned potential PET-OMat, screening and relaxations of candidate slabs, 3 runs (at most 112 atoms): from 26 s (1 face) to 1.9 min (13 faces) on 16 vCPUs, summing to 2.8 min.", "r²SCAN relaxation in a fixed cell, 4 runs (cell with vacuum, 4 steps): from 13 s (16 atoms, 100 k-points) to 72 s (40 atoms, 54 k-points) on 16 vCPUs (AMD EPYC), summing to 2.5 min.", "r²SCAN single point, 4 runs: from 28 s (8 atoms, 2,080 k-points) to 70 s (40 atoms, 104 k-points, cell with vacuum) on 16 vCPUs (AMD EPYC), summing to 2.9 min.", "r²SCAN single point, 4 runs: from 30 s (4 atoms, 4,050 k-points) to 57 s (4 atoms, 4,433 k-points) on 4 vCPUs (AMD EPYC), summing to 2.7 min.", "Together these used 2.4 vCPU-hours.", "These runs were for 4 cuts of its faces together."]}}